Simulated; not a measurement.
{"formula": "LuPd", "space_group": "Pm-3m", "property": "Bader charges", "method": {"name": "r²SCAN, with Bader's analysis of the density", "program": "our DFT code", "known_error": "In our tests on over 100 crystals, our DFT code's and VASP's mean charges of an element differed by 0.01 e in the median, and by about 0.3 e at most, in perchlorates, where our DFT code's match a calculation with all the electrons."}, "notes": ["A Bader charge is not an oxidation state: in a salt it's usually smaller, and in an alloy it also counts how the atoms share the space.", "Our own script averages the atoms' charges, and gives any maximum of the density on a bond between two like atoms of a non-metal or metalloid to those atoms.", "Electrons between the atoms, as in an electride, count as an atom's unless the density has a maximum there.", "The remaining notes are on the crystal's structure and ground state.", "A real form can lie above another if it is made at high pressure or temperature. DFT can also misrank two forms, as r²SCAN puts rutile above anatase, and hcp Co above bcc."], "caution": "The crystal's structure or ground state is in some doubt; see the notes after the results.", "values": {"mean_charges_e": {"Lu": 1.59, "Pd": -1.59}, "mean_basin_volumes_Å3": {"Lu": 14.7, "Pd": 25.1}}, "structure": {"cell": {"a": 3.416}, "sites": [["Lu", "1a", 0, 0, 0], ["Pd", "1b", 0.5, 0.5, 0.5]], "relaxed_in": "r²SCAN", "starting_structure": "a measured one from the Crystallography Open Database"}, "ground_state": {"method": "r²SCAN", "program": "our DFT code", "energy_above_hull_meV_per_atom": 7, "magnetic_order": "none"}, "notes_on_the_results": {"notes": ["The remaining notes are on the crystal's structure and ground state.", "The crystal lies 7 meV per atom above another structure of this formula, one built by analogy with a form of LuPt, in space group Pnma."]}, "run_times": {"this_property": ["Our DFT code, r²SCAN single point with Bader charges (2 atoms, 5,324 k-points): 8 s on 4 vCPUs (AMD EPYC)."]}}